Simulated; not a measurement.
{"formula": "Sc4ZrCu", "space_group": "P4/mmm", "property": "orbital make-up of the electronic states", "method": {"name": "r²SCAN, with Löwdin's projections of the states", "program": "our DFT code", "known_error": "In our tests on 61 crystals, our DFT code and VASP agreed within 0.05 eV on a centre and 1 point on a share nine times in ten, but another choice of orbitals often changes a share by 10 to 60% of itself, and typically moves a centre by 0.1 eV, or by 0.3 for an early metal's d and 0.7 for a metal's p."}, "notes": ["Our DFT code projects the states on free atoms' orbitals, made orthogonal by Löwdin's method, and our own script averages over energy, so counts and shares are approximate.", "A shell's centre is the mean energy of the middle 80% of its filled states, over all its element's atoms, and its marks are the means around their 10% and 90% points. Its count includes its share of the bonds, so a formally empty shell has one too.", "Energies are from the Fermi level, and states are counted down to −12 eV, or −17 for Sc 3d and Zr 4d. A shell may have gaps between its marks, so its centre is a mean and needn't be a level. Weight in a distant band can pull a mark far out, and the centre too.", "Densities of states are of both spins, and are converged to about 5%, except beside narrow peaks and in dips. Those at the Fermi level are averaged over about 0.1 eV, so beside a steep edge they take in its tail.", "The rest of the states lies in shells that aren't named, such as most elements' outer s, or in no orbital, as between the atoms. Most metals' empty p shells aren't projected on, so their neighbours' counts and shares take in part of that weight.", "The d shell of Sc is wide enough to take in part of the neighbours' states, so its weight in the filled states and at the Fermi level can be too high."], "structure": {"cell": {"a": 3.205, "c": 12.928}, "sites": [["Sc", "2g", 0, 0, 0.3751], ["Sc", "2h", 0.5, 0.5, 0.1752], ["Zr", "1a", 0, 0, 0], ["Cu", "1d", 0.5, 0.5, 0.5]], "relaxed_in": "r²SCAN", "starting_structure": "a calculated one from the Alexandria database"}, "values": {"filled_shells": {"Sc 3d": {"electrons_per_atom": 1.8, "centre_eV": -1.13, "lower_mark_eV": -3.1, "upper_mark_eV": -0.2}, "Zr 4d": {"electrons_per_atom": 3.3, "centre_eV": -1.11, "lower_mark_eV": -2.2, "upper_mark_eV": -0.3}, "Cu 3d": {"electrons_per_atom": 9.7, "centre_eV": -3.45, "lower_mark_eV": -3.8, "upper_mark_eV": -2.8}}, "states_at_the_fermi_level_per_eV_per_atom": 1.21, "mean_states_per_eV_per_atom_in_ranges_from_the_fermi_level": {"−1.5 to 0 eV": 1.03, "−0.3 to 0 eV": 1.05, "0 to 0.3 eV": 1.25, "0 to 1.5 eV": 1.37}, "shares_at_the_fermi_level_percent": {"Sc 3d": 67, "Zr 4d": 15, "Cu 3d": 2, "the rest": 16}, "states_at_the_fermi_level_per_eV_per_atom_of_its_element": {"Sc 3d": 1.22, "Zr 4d": 1.1, "Cu 3d": 0.14}}, "ground_state": {"method": "r²SCAN", "program": "our DFT code", "energy_above_hull_meV_per_atom": 64, "magnetic_order": "none"}, "notes_on_the_results": {"notes": ["Within 1.5 eV of the Fermi level the density of states, per eV and atom and averaged over about 0.1 eV, is highest (2.08) at +0.70 eV. It stays above half of that from −0.13 to +0.97 eV. Within 1.5 eV of the Fermi level it is lowest (0.75) at −1.40 eV."]}, "run_times": {"this_property": ["Our DFT code, r²SCAN single point with density of states (6 atoms, 363 k-points, 2,000-point k-mesh for the density of states): 37 s on 4 vCPUs (Intel Xeon)."]}}